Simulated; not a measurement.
{"material": "amorphous Ge₃₆Si₁₇As₁₆Te₃₁", "nominal_atomic_percent": {"As": 16.0, "Ge": 36.0, "Si": 17.0, "Te": 31.0}, "how_its_cells_were_made": "A learned potential (a NEP) cooled 6 melts of about 100 atoms (starting temperature 1200 K) at 0.7 K/ps, under 0.3 GPa, and another, PET-MAD, annealed them. VASP, in r²SCAN+rVV10 without spin, then relaxed each glass's atoms and volume at 0 K. The melts were cooled under a load, which was chosen to bring six trial glasses near their measured densities. So fast a quench leaves more disorder than a real glass has, and the composition may really crystallise or unmix.", "cell": "Number 3 of 6. One cell's values scatter about the glass's.", "atoms_in_the_cell": {"As": 16, "Ge": 36, "Si": 17, "Te": 31}, "structure": {"method": "A learned potential's quench, last relaxed in r²SCAN+rVV10 by our DFT code.", "cubic_cell_side_angstrom": 14.1, "positions_angstrom": {"As": [[2.97, 10.23, 12.03], [3.7, 6.73, 1.8], [8.54, 13.46, 10.02], [9.85, 10.01, 9.83], [8.77, 9.04, 6.78], [9.29, 6.88, 2.25], [6.51, 1.55, 0.31], [5.3, 2.58, 7.12], [2.17, 10.33, 8.46], [1.97, 7.47, 0.23], [7.49, 9.73, 10.6], [1.68, 1.71, 8.67], [4.83, 12.79, 10.07], [2.58, 7.93, 4.75], [10.24, 2.94, 3.51], [2.33, 5.68, 9.91]], "Ge": [[0.95, 6.02, 4.4], [12.42, 10.6, 5.89], [1.58, 2.49, 6.31], [10.93, 7.34, 4.03], [3.73, 3.87, 12.58], [0.31, 11.71, 0.58], [7.62, 9.27, 13.15], [13.1, 6.61, 3.03], [11.52, 1.85, 10.46], [1.26, 9.62, 3.57], [3.8, 9.29, 0.08], [13.26, 9.71, 11.43], [8.27, 3.24, 5.07], [8.7, 12.08, 7.71], [1.48, 4.63, 13.43], [2.6, 4.91, 2.94], [0.85, 13.79, 3.57], [4.02, 2.28, 9.16], [0.24, 11.56, 4.7], [9.73, 7.41, 9.84], [3.76, 2.11, 5.24], [2.0, 8.22, 7.12], [4.86, 5.49, 14.09], [13.86, 10.69, 9.14], [6.31, 6.2, 7.36], [9.18, 0.93, 2.34], [7.56, 1.62, 10.33], [11.9, 5.34, 12.53], [12.28, 6.9, 9.3], [10.3, 9.65, 4.92], [6.64, 4.45, 3.48], [0.26, 8.29, 1.82], [9.24, 13.89, 5.95], [10.8, 13.12, 11.21], [6.47, 3.96, 1.06], [8.36, 3.13, 8.35]], "Si": [[0.9, 3.74, 9.64], [2.62, 5.89, 7.59], [10.91, 9.85, 11.91], [4.55, 4.84, 6.57], [9.97, 4.58, 1.9], [8.19, 2.04, 12.71], [7.43, 6.74, 3.77], [4.4, 4.22, 4.31], [4.24, 4.36, 10.31], [4.05, 12.3, 12.26], [4.68, 1.67, 12.85], [6.65, 9.78, 6.0], [0.85, 11.15, 12.39], [6.93, 12.01, 10.98], [0.94, 4.79, 6.45], [5.28, 0.93, 10.67], [8.2, 6.87, 6.01]], "Te": [[10.35, 5.62, 6.0], [3.55, 0.03, 3.74], [13.63, 14.08, 1.25], [12.46, 4.75, 1.21], [10.03, 7.57, 12.61], [10.82, 13.27, 3.8], [5.59, 7.45, 12.5], [2.85, 0.06, 13.49], [13.05, 4.48, 8.11], [13.29, 8.27, 7.21], [12.22, 12.31, 7.82], [5.19, 8.56, 7.67], [6.28, 9.06, 3.54], [6.58, 5.32, 9.82], [10.06, 11.66, 13.43], [10.49, 1.72, 7.17], [13.69, 1.5, 4.99], [8.95, 11.14, 3.25], [0.51, 12.91, 10.64], [13.82, 7.09, 11.56], [6.13, 12.11, 6.75], [2.25, 11.95, 6.43], [13.83, 2.96, 11.76], [10.23, 4.2, 10.18], [8.66, 4.47, 13.66], [10.57, 1.16, 13.06], [12.55, 9.9, 1.03], [6.32, 12.09, 13.49], [2.58, 11.16, 1.89], [1.97, 2.96, 1.41], [7.25, 0.74, 4.31]]}}, "density": {"method": "The volume that VASP's r²SCAN+rVV10 gave after the learned potential's quench.", "known_error": "It was about 4% under the measured density in 32 chalcogenide glasses and films.", "g_per_cm3": 4.88}, "thermal_conductivity": {"method": "Calculated by the harmonic theory of Allen and Feldman, in r²SCAN+rVV10 without spin, by our plane-wave PAW DFT code. That relaxed the cell's atoms again at its volume, to 0.003 eV/Å, and found its force constants by perturbation theory, at 300 eV and Γ. They were interpolated to 4×4×4 wavevectors. The long-ranged forces of the Born charges are left out in this cell, where the filled and empty levels at that k-point, which may be a defect's, lie within 0.5 eV, and the levels there are smeared by 0.05 eV. A mode's diffusivity sums its couplings to the others by the heat flux, and we gave that sum's delta function a Gaussian's standard deviation of 0.44 meV, which is four spacings of the lower half of the modes. The modes have Bose–Einstein statistics, and the structure is frozen at every temperature. Anharmonicity, the long free paths of sound waves, any electrons' heat and a film's interfaces are left out.", "known_error": "It usually reads low, and it failed its check on changes. For about 35 chalcogenide glasses and films at room temperature, it gave a median of about 0.75 of the measured value, and 0.6 to 1.15 for eight in ten. Most bulk selenides read about 0.7, as did Ge₂Sb₂Te₅, the best-measured film, while one laboratory's films and two Te-rich glasses mostly read high. It followed the changes among bulk Ge–Ga–Se glasses, but among like tellurides it did worse than assuming none. Other temperatures are unchecked, and many such glasses soften or crystallise below 600 K.", "at_300_k_w_per_m_k": 0.167, "along_x_y_and_z_at_300_k_w_per_m_k": [0.17, 0.17, 0.162], "by_temperature_w_per_m_k": {"100 K": 0.151, "150 K": 0.16, "200 K": 0.164, "250 K": 0.166, "300 K": 0.167, "400 K": 0.168, "500 K": 0.169, "600 K": 0.169}}, "run_times": ["r²SCAN+rVV10 relaxation, perturbation theory and Allen–Feldman sums in our DFT code (100 atoms): 789 s on 16 vCPUs (AMD EPYC)."]}